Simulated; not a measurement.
{"formula": "YRuAl4", "space_group": "Pmma", "property": "optical response and colour of a metal", "method": {"name": "r²SCAN", "program": "dft", "known_error": "In our tests on 21 metals, its reflectance near 633 nm missed the measured one by 4 percentage points in the median, but by 19 to 28 in copper, TiN and AuAl₂, and in an earlier test by 38 in VN."}, "notes": ["The spectrum is that of independent particles, without local fields or spin–orbit coupling. The free electrons' damping isn't calculated, but taken as 0.1 eV. The transitions between bands are smeared by 0.1 eV, and their lifetimes, which would smooth peaks and dips, are left out.", "A reflectance is a flat surface's at normal incidence, and the colour is that of its mirror reflection in daylight. They and ε are means over polarisations. The film is free-standing and has that mean ε, and the sunlight is AM1.5G. The sphere is far smaller than the wavelength, and a value for a range is a mean over photon energy. The dip is the lowest clear local minimum from 390 to 750 nm, and its place is only rough.", "The lowest plasmon is taken as the first energy at which ε₁ rises through zero with an ε₂ under 2, or under 5 if that zero is sharp. The strongest peak of energy loss can lie far higher. Over 8 eV ε₁ often grazes zero, so the plasmon can be many eV wide, and another zero could have counted. Its energy hasn't been tested against measurement."], "structure": {"cell": {"a": 7.735, "b": 4.097, "c": 6.834}, "sites": [["Y", "2e", 0.25, 0, 0.3764], ["Ru", "2e", 0.25, 0, 0.8025], ["Al", "2a", 0, 0, 0], ["Al", "2f", 0.25, 0.5, 0.0414], ["Al", "4j", 0.0659, 0.5, 0.6917]], "relaxed_in": "r²SCAN", "starting_structure": "a calculated one from the Alexandria database"}, "values": {"unscreened_plasma_energy_of_free_electrons_eV": 3.81, "least_unscreened_plasma_energy_over_polarisations_eV": 3.21, "polarisation_of_plasmon_and_onset": "along b", "lowest_plasmon_eV": 16.04, "interband_onset_eV": null, "reflectance_percent": {"450 nm": 46, "550 nm": 54, "633 nm": 56, "650 nm": 56}, "permittivity_at_633_nm": {"ε1": 1.6, "ε2": 25}, "dip_in_reflectance": {"wavelength_nm": 440, "reflectance_percent": 46}, "interband_ε2": {"0.5 eV": 21, "0.75 eV": 18, "1 eV": 17, "1.25 eV": 21, "1.5 eV": 30, "2 eV": 24, "3 eV": 15, "5 eV": 9.7}, "colour_CIELAB": {"L*": 78, "a*": 1, "b*": 7, "C*": 7}, "sunlight_absorbed_by_an_opaque_piece_percent": 47, "daylight_through_a_10_nm_film_percent": 23, "width_of_hyperbolic_range_eV": 0.0, "absorption_of_a_small_sphere_in_water_um2_per_um3": {"400 to 700 nm": 14, "700 to 1350 nm": 4.5}, "mean_interband_ε2_from_800_to_2500_nm": 21}, "ground_state": {"method": "r²SCAN", "program": "dft", "energy_above_hull_meV_per_atom": 56, "magnetic_order": "none"}, "notes_on_the_results": {"notes": ["The free electrons' plasma energy is 3.81 eV (3.8 along a, 4.4 along b and 3.2 along c). The plasmon is given for light polarised along b, where the crystal conducts best. That polarisation's ε₁ first rises through zero at 1.01 eV, but with an ε₂ of 11 that is too damped to count as a plasmon. The lowest zero that is sharp, or has little loss, is the plasmon at 16.04 eV.", "Up to 8 eV, the mean ε₂ of the transitions between bands has a local peak of 30 at 1.5 eV. For light polarised along b, the ε₂ of the transitions between bands is already over 1 at 0.3 eV, the lowest energy that is looked at, so no onset is given. A clear window, in which it stays under 1 just above the plasmon, is looked for only where the plasmon lies under 5 eV.", "At 633 nm, by axis, ε is 1.2 + 27i along a, 4.5 + 20i along b and −0.97 + 28i along c. Depending on the polarisation, it reflects 58% along a, 50% along b and 59% along c, a contrast of 9 points.", "The absorption of a small sphere of it in water has no strong, clear peak between 0.5 and 5 eV, but rises to 55 μm² per μm³ by 5 eV. The sphere's plasmon needs ε₁ near −3.5 and a small ε₂.", "From 1.90 eV to 3.70 eV, ε₁ is negative for one polarisation and positive for another, and that is the widest of several such stretches. But to count as hyperbolic it has to be larger in size than ε₂ in both, and no such range is 0.05 eV wide. Within that stretch it comes nearest at 2.11 eV, where ε is −3.9 + 23i along a, 3.1 + 19i along b and −2.8 + 23i along c."]}, "run_times": {"this_property": ["r²SCAN single point with independent-particle optics (12 atoms, 280 k-points, 140-point k-mesh for the optics, 124 bands, k·p interpolation between the k-points): 75 s on 4 vCPUs (AMD EPYC)."]}}